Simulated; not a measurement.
{"formula": "Ni2HfSn", "space_group": "Fm-3m", "property": "sound speeds, the Debye temperature, and rough estimates of the thermal conductivity", "method": {"name": "Christoffel's equation for sound, starting from the crystal as relaxed in MS2", "program": "VASP 6.6.1", "in_general": "The elastic constants, from strained cells in the ground state's own method, give the speeds and the Debye temperature. Cahill's model gives the conductivity of a glass, and Slack's formula a rough one for the crystal, with no scattering calculated and the anharmonicity guessed from Poisson's ratio. In our test on 51 measured crystals, with r²SCAN's elastic constants, Slack's was typically off by a factor of 2.6, either way. The ground state's own program gives the stresses. Our own scripts fit the elastic constants to them, and apply the published formulas."}, "structure": {"cell": {"a": 6.176}, "sites": [["Ni", "8c", 0.25, 0.25, 0.25], ["Hf", "4a", 0, 0, 0], ["Sn", "4b", 0.5, 0.5, 0.5]], "relaxed_in": "MS2", "starting_structure": "a measured one from the Crystallography Open Database"}, "values": {"longitudinal_sound_speed_of_a_polycrystal_in_km/s": null, "shear_sound_speed_of_a_polycrystal_in_km/s": null, "Debye_mean_of_the_sound_speeds_in_km/s": null, "highest_sound_speed_in_any_direction_in_km/s": null, "lowest_sound_speed_in_any_direction_in_km/s": null, "acoustic_impedance_of_a_polycrystal_in_MRayl": null, "Debye_temperature_from_the_elastic_constants_in_K": null, "least_lattice_thermal_conductivity_at_300_K_by_Cahill's_model_in_W/(m_K)": null, "lattice_thermal_conductivity_at_300_K_by_Slack's_formula_in_W/(m_K)": null}, "notes_on_the_results": {"notes": ["Sound, from the elastic constants by VASP's MS2: not settled. The energy jumps in a strained cell, as it does where the electrons end in another state, so the stresses give no reliable elastic constants."]}, "run_times": {"this_calculation": ["The learned potential PET-OMat, finite-difference Hessian to precondition DFT's relaxation, 2 runs (4 atoms): 8 s each on 4 vCPUs (Intel Xeon).", "VASP, MS2 relaxation in a fixed cell for the elastic constants, 2 runs (4 atoms, 17×17×17 k-mesh): 3.6 h (3 steps) and 4.9 h (4 steps) on 16 vCPUs (AMD EPYC).", "Together these used 137 vCPU-hours."]}}